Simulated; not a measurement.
{"formula": "MnInBr2Cl", "space_group": "P2_1/m", "property": "orbital make-up of the electronic states", "method": {"name": "r²SCAN+U+rVV10 (U = 1.7 eV on Mn), with Löwdin's projections of the states", "program": "our DFT code", "known_error": "In our tests on eleven compounds of Cr to Ni, VASP's U, which acts on other orbitals than our DFT code's, gave the d states 1 to 9 points more of the valence edge, in one made the lowest empty state another band's, and moved the d states' centre up by up to 0.4 eV and the anion's p down by up to 0.6 in the five where those were compared, while another choice of orbitals often changes a share by 10 to 60% of itself."}, "notes": ["Our DFT code projects the states on free atoms' orbitals, made orthogonal by Löwdin's method, and our own script averages over energy, so counts and shares are approximate.", "A shell's centre is the mean energy of the middle 80% of its filled states, over all its element's atoms, and its marks are the means around their 10% and 90% points. Its count includes its share of the bonds, so a formally empty shell has one too.", "The U lowers the filled states of the shell that it acts on and raises the empty ones, so these figures depend on its size.", "The shares of the highest filled and the lowest empty state are means over any states that are degenerate with them. Those within 0.3 eV can differ, since a flatter band nearby can outweigh that state.", "The rest of the states lies in shells that aren't named, such as most elements' outer s, or in no orbital, as between the atoms. Most metals' empty p shells aren't projected on, so their neighbours' counts and shares take in part of that weight.", "These states are calculated without spin–orbit coupling, which would split Br 4p and In 5p.", "The remaining notes are on the crystal's structure and ground state.", "In our tests on five chlorides and bromides, the gap in r²SCAN with a U was up to 1.5 eV too narrow.", "r²SCAN+U+rVV10 can choose the wrong magnetic order, or give one to a crystal that really has none."], "structure": {"cell": {"a": 8.622, "b": 3.933, "c": 8.91, "beta": 104.28}, "sites": [["Mn", "2e", 0.1761, 0.25, 0.1399], ["In", "2e", 0.6434, 0.25, 0.3251], ["Br", "2e", 0.0322, 0.25, 0.8266], ["Br", "2e", 0.6328, 0.25, 0.9106], ["Cl", "2e", 0.3207, 0.25, 0.4166]], "relaxed_in": "r²SCAN+U+rVV10 (U = 1.7 eV on Mn)", "starting_structure": "a calculated one from the Alexandria database"}, "values": {"filled_shells": {"Mn 3d": {"electrons_per_atom": 5.2, "centre_eV": -3.48, "lower_mark_eV": -4.5, "upper_mark_eV": -1.4}, "In 5s": {"electrons_per_atom": 1.9, "centre_eV": -2.0, "lower_mark_eV": -4.8, "upper_mark_eV": -0.1}, "In 5p": {"electrons_per_atom": 0.8, "centre_eV": null, "lower_mark_eV": null, "upper_mark_eV": -0.9}, "Br 4p": {"electrons_per_atom": 5.5, "centre_eV": -2.43, "lower_mark_eV": -4.3, "upper_mark_eV": -0.8}, "Cl 3p": {"electrons_per_atom": 5.5, "centre_eV": -2.78, "lower_mark_eV": -4.6, "upper_mark_eV": -1.1}}, "shares_within_0.3_eV_of_the_valence_band_top_percent": {"In 5s": 39, "Br 4p": 32, "Cl 3p": 19, "Mn 3d": 6, "In 5p": 3, "the rest": 1}, "shares_within_0.3_eV_of_the_conduction_band_bottom_percent": {"In 5p": 63, "Mn 3d": 17, "Br 4p": 5, "Cl 3p": 3, "In 5s": 1, "the rest": 11}, "shares_of_the_highest_filled_state_percent": {"Br 4p": 32, "In 5s": 31, "Cl 3p": 24, "Mn 3d": 10, "In 5p": 2, "the rest": 1}, "shares_of_the_lowest_empty_state_percent": {"In 5p": 72, "Mn 3d": 6, "Br 4p": 5, "Cl 3p": 4, "the rest": 13}}, "ground_state": {"method": "r²SCAN+U+rVV10", "program": "our DFT code", "energy_above_hull_meV_per_atom": 45, "magnetic_order": "antiferromagnetic"}, "notes_on_the_results": {"notes": ["Part of In 5p lies far down, among the s bands, which pull its lower mark down to −14.9 eV, and can pull its centre too, which comes out at −4.78 eV, so neither is given as a value.", "Energies are from the valence-band top, and states are counted down to −12 eV, or −17 for In 5s, In 5p, Br 4p and Cl 3p. A shell may have gaps between its marks, so its centre is a mean and needn't be a level. Weight in a distant band can pull a mark far out, and the centre too."]}, "run_times": {"this_property": ["Our DFT code, r²SCAN+U+rVV10 single point with density of states (20 atoms, 63 k-points, 392-point k-mesh for the density of states, spin-polarised): 2.4 min on 16 vCPUs (Intel Xeon)."]}}